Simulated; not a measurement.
{"formula": "LaIrAuSn2", "space_group": "P4/nmm", "property": "Mössbauer parameters", "of": {"nucleus": "193Ir"}, "method": {"name": "r²SCAN", "program": "dft", "known_error": "These runs use's own PAW data, which differ from the ground state's."}, "notes": ["Spin–orbit coupling is left out, which can move the gradients at and beside Ir, Au and Sn. In our tests it moved some heavy elements' by next to nothing, and Bi's in Bi₂Se₃ by over half."], "values": {"sites": {"Ir": {"isomer_shift_mm_per_s": 0.1, "quadrupole_splitting_mm_per_s": 0.09}}}, "structure": {"origin_choice": 2, "cell": {"a": 4.638, "c": 10.765}, "sites": [["La", "2c", 0.25, 0.25, 0.2547], ["Ir", "2c", 0.25, 0.25, 0.6216], ["Au", "2a", 0.75, 0.25, 0], ["Sn", "2b", 0.75, 0.25, 0.5], ["Sn", "2c", 0.25, 0.25, 0.8595]], "relaxed_in": "r²SCAN", "starting_structure": "a calculated one from the Open Quantum Materials Database"}, "ground_state": {"method": "r²SCAN", "program": "dft", "energy_above_hull_meV_per_atom": 0, "magnetic_order": "none"}, "notes_on_the_results": {"notes": ["The parameters are for atoms at rest. Velocities are for the γ ray of 73 keV. The splitting has the sign of eQVzz, for the ground level's tabulated quadrupole moment Q of +751 mb (Stone, IAEA, INDC(NDS)-0833, 2021).", "At Ir, a coarser mesh of k-points changes the quadrupole splitting by 0.03 mm/s.", "So its gradient, in 10²¹ V/m², isn't given as a value: Vzz = +0.56 along c (towards a neighbouring Sn) and η = 0.", "By Löwdin's projections in the DFT code, Ir's d orbitals hold 8.25 electrons, and dxy + dx²−y² − (dxz + dyz)/2 − dz² is −0.05, with z along the axis of Vzz. These counts move charge from anions to cations, so they compare only between sites with like neighbours, and to about 0.03 electron. A positive imbalance makes Vzz more positive, but uneven p orbitals, which aren't counted, often outweigh it.", "The isomer shift is against Ir metal, from the density at the nucleus by a straight line that is fitted to the measured shifts of 7 sites. So few sites make the known error itself unsure, and five of them are complex ions, which we calculated in salts of our own choice."]}, "run_times": {"this_property": ["r²SCAN single point with electric field gradients (10 atoms, 1,690 k-points): 2.4 min on 4 vCPUs (Intel Xeon).", "r²SCAN single point with electric field gradients on a coarser k-mesh as a check (10 atoms, 784 k-points): 2.1 min on 4 vCPUs (Intel Xeon).", "r²SCAN single point (10 atoms, 384 k-points): 30 s on 4 vCPUs (AMD EPYC).", "Together these used 20 vCPU-minutes."]}}